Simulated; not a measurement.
{"formula": "YZr2Ir2In3", "space_group": "Amm2", "property": "Mössbauer parameters", "of": {"nucleus": "193Ir"}, "method": {"name": "r²SCAN", "program": "dft", "known_error": "These runs use's own PAW data, which differ from the ground state's."}, "notes": ["Spin–orbit coupling is left out, which can move the gradients at and beside Ir and In. In our tests it moved some heavy elements' by next to nothing, and Bi's in Bi₂Se₃ by over half."], "values": {"sites": {"Ir": {"isomer_shift_mm_per_s": 1.57, "quadrupole_splitting_mm_per_s": 4.4, "Vzz_1e21_V_per_m2": 28.5, "asymmetry": 0.13, "Vzz_axis": "along a"}}}, "structure": {"cell": {"a": 3.391, "b": 13.227, "c": 7.499}, "sites": [["Y", "2a", 0, 0, 0], ["Zr", "4d", 0, 0.2131, 0.3677], ["Ir", "4e", 0.5, 0.1732, 0.0836], ["In", "2b", 0.5, 0, 0.3515], ["In", "4e", 0.5, 0.1178, 0.6935]], "relaxed_in": "r²SCAN", "starting_structure": "a calculated one from the Open Quantum Materials Database"}, "ground_state": {"method": "r²SCAN", "program": "dft", "energy_above_hull_meV_per_atom": 39, "magnetic_order": "none"}, "notes_on_the_results": {"notes": ["The parameters are for atoms at rest. Velocities are for the γ ray of 73 keV. The splitting has the sign of eQVzz, for the ground level's tabulated quadrupole moment Q of +751 mb (Stone, IAEA, INDC(NDS)-0833, 2021).", "By Löwdin's projections in the DFT code, Ir's d orbitals hold 8.07 electrons, and dxy + dx²−y² − (dxz + dyz)/2 − dz² is +0.06, with z along the axis of Vzz. These counts move charge from anions to cations, so they compare only between sites with like neighbours, and to about 0.03 electron. A positive imbalance makes Vzz more positive, but uneven p orbitals, which aren't counted, often outweigh it.", "The isomer shift is against Ir metal, from the density at the nucleus by a straight line that is fitted to the measured shifts of 7 sites. So few sites make the known error itself unsure, and five of them are complex ions, which we calculated in salts of our own choice."]}, "run_times": {"this_property": ["r²SCAN single point with electric field gradients (8 atoms, 2,304 k-points): 2.6 min on 4 vCPUs (Intel Xeon).", "r²SCAN single point with electric field gradients on a coarser k-mesh as a check (8 atoms, 1,200 k-points): 78 s on 4 vCPUs (Intel Xeon).", "r²SCAN single point (8 atoms, 540 k-points): 43 s on 4 vCPUs (AMD EPYC).", "Together these used 18 vCPU-minutes."]}}